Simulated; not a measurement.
{"formula": "La2Mo2Si2C", "space_group": "C2/m", "property": "plasma frequency and Fermi velocity", "method": {"name": "r²SCAN", "program": "The DFT code and BoltzTraP2 26.3.1", "known_error": "In our tests on 28 metals, its plasma frequencies missed the measured ones by 13% in the median and were mostly too high, most of all in the magnets Fe and FeSn, at 1.7 and 2.6 times the measured."}, "notes": ["BoltzTraP2 interpolated the bands from 3120 irreducible k-points. The sums over the Fermi surface are at 300 K, without spin–orbit coupling. The plasma frequency is Drude's, unscreened. All electrons are taken to have one mean free path λ, which isn't calculated. Correlations that make electrons heavier are left out."], "values": {"plasma_frequency_eV": 1.79, "rms_fermi_velocity_1e5_m_per_s": 3.42, "resistivity_times_mean_free_path_1e-16_ohm_m2": 59.5, "lowest_plasma_frequency_eV": 1.4, "highest_plasma_frequency_eV": 2.12, "resistivity_times_mean_free_path_along_best_axis_1e-16_ohm_m2": 44.7, "resistivity_times_mean_free_path_along_worst_axis_1e-16_ohm_m2": 77.0}, "structure": {"cell": {"a": 11.389, "b": 3.985, "c": 7.515, "beta": 126.71}, "sites": [["La", "4i", 0.4224, 0, 0.6966], ["Mo", "4i", 0.2035, 0, 0.0765], ["Si", "4i", 0.1378, 0, 0.6854], ["C", "2a", 0, 0, 0]], "relaxed_in": "r²SCAN", "starting_structure": "a calculated one from the Open Quantum Materials Database"}, "ground_state": {"method": "r²SCAN", "program": "dft", "energy_above_hull_meV_per_atom": 0, "magnetic_order": "none"}, "notes_on_the_results": {"notes": ["The plasma frequency is 2.12 eV at 10° from a, 1.77 along b and 1.40 at 10° from the normal to the ab plane, with a root mean square of 1.79. On their own k-mesh, these sums have 0.20 states per eV and atom at the Fermi level.", "The resistivity times λ is 44.7 × 10⁻¹⁶ Ω m² at 17° from a, 66.4 along b and 77.0 at 17° from the normal to the ab plane, with a harmonic mean of 59.5."]}, "run_times": {"this_property": ["r²SCAN single point with band energies, 8 runs (7 atoms, 360 k-points): from 5 s (bands at 148 k-points) to 16 s (bands at 320 k-points) on 16 vCPUs, summing to 81 s.", "BoltzTraP2, band interpolation and Boltzmann transport, 4 runs (7 atoms, 4 bands): from 3 s (148 irreducible k-points) to 56 s (3,120 irreducible k-points) on 4 vCPUs (AMD EPYC), summing to 69 s.", "Together these used 26 vCPU-minutes."]}}